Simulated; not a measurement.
{"formula": "Cs2KMnCl6", "space_group": "I4/mmm", "property": "magnetocrystalline anisotropy and orbital moments", "method": {"name": "r²SCAN with spin–orbit coupling, in the projected form, by second variation", "program": "dft", "known_error": "Our tests hardly cover such a crystal, and so don't give its error. r²SCAN has no unique form for spins that can tilt. On 60 random magnets with small cells, in the DFT code but with older PAW data and coarser k-meshes, the spin–orbit part in its multicollinear form, which we trust less, differed from the projected form's by a median of 21%, and had the other sign for 6. In the projected form, second variation came within 10% of self-consistent runs for 56 of the 58 of those that had both."}, "notes": ["These values belong to the calculated collinear order, which may well not be the real one, and another order would have others.", "None of the insulators with first-row d³ or high-spin d⁵ ions that we set against measurement had a measured anisotropy over 0.3 meV per magnetic atom. Where the calculated one was larger, PBE and r²SCAN have differed by as much as a factor of two or three.", "The anisotropy is for 0 K, and includes the dipolar energy. We haven't tested the orbital moments against measurements.", "An element's sites are numbered as they come in the structure.", "The remaining notes are on the crystal's structure and ground state.", "In our tests on five chlorides and bromides, the gap in r²SCAN with a U was up to 1.5 eV too narrow.", "r²SCAN+U+rVV10 can choose the wrong magnetic order, or give one to a crystal that really has none."], "caution": "Some of these results are doubtful; see the notes after them.", "structure": {"cell": {"a": 7.406, "c": 10.983}, "sites": [["Cs", "4d", 0, 0.5, 0.25], ["K", "2a", 0, 0, 0], ["Mn", "2b", 0, 0, 0.5], ["Cl", "4e", 0, 0, 0.2661], ["Cl", "8h", 0.2795, 0.2795, 0]], "relaxed_in": "r²SCAN+U+rVV10 (U = 1.7 eV on Mn)", "starting_structure": "a calculated one from the Open Quantum Materials Database"}, "values": {"anisotropy_constant_MJ_per_m3": 0.22, "anisotropy_energy_meV_per_magnetic_atom": 0.41, "easy_axis": "c", "direction_is_clear_of_the_known_error": null, "spin_magnetisation_T": 0.15, "orbital_moments_μB": {"spins along c": {"Mn": -0.009}, "spins along a": {"Mn": 0.005}}}, "ground_state": {"method": "r²SCAN+U+rVV10", "program": "dft", "energy_above_hull_meV_per_atom": 13, "magnetic_order": "ferromagnetic", "kind_of_order_is_decided_in_this_method": false}, "notes_on_the_results": {"notes": ["These values may be far off, even in sign, since it is an insulator whose Mn has 4 of one spin's d orbitals, and none of the other's, over 80% full.", "Spin–orbit coupling is added to the collinear state by second variation. In r²SCAN the spin moments within atomic spheres are Mn 3.63, Cl1 0.06 μB. This calculation leaves out the U, so its moments and gap differ from the ground state's. Without spin–orbit coupling, and on a rough k-mesh, the gap is about 0.6 eV.", "The easy axis comes out as c. Spins at right angles to it, along a, cost 0.41 meV per magnetic atom more, so K = 0.217 MJ/m³.", "In meV per magnetic atom, the energy along a less that along c is made of +0.40 from spin–orbit coupling in second variation and +0.01 from the dipolar fields between the atoms (without a sample's shape). Half the change in each element's spin–orbit energy is Cs +0.00, K +0.00, Mn +0.50, Cl −0.10. That splits what two elements cause together equally between them, and would add up to the first part if second order were exact.", "Orbital moments are means over a site's atoms, projected on orthogonalised (Löwdin) atomic orbitals, in second variation, and positive where parallel to the atom's spin.", "The anisotropy field 2|K|/M would be 3.53 T and the hardness 3.38, but no field, magnetic hardness or energy product is given as a value where μ₀M is under 0.2 T.", "The dipolar part is summed over the spin density of the run without spin–orbit coupling. It leaves out each atom's field on itself, taking an atom to be all the points that lie nearest to it.", "In its projected form, r²SCAN sees the spin density only along the direction that is being tested, so a tilt of the spins away from that direction has no exchange field.", "The finest k-mesh has 600 points, with a smearing of 0.05 eV. The directions are compared by their free energies at that smearing. The PAW data and the cutoff, of 528 eV, are the defaults of the DFT code.", "The remaining notes are on the crystal's structure and ground state.", "The magnetic order is undecided, since the lowest states are too close to rank with confidence. The spins lie 7.4 Å or more apart and hardly couple, so they would be paramagnetic at all but the lowest temperatures.", "The gap depends on the order: in r²SCAN+U+rVV10 and on the same k-points, another state, with opposed spins and no net moment, has a gap that is 0.11 eV wider."]}, "run_times": {"this_property": ["r²SCAN single point (10 atoms, 75 k-points, spin-polarised): 16 s on 4 vCPUs (Intel Xeon).", "NumPy and SciPy, dipolar sum over the spin density: 10 s on 4 vCPUs (Intel Xeon).", "r²SCAN single point with force-theorem magnetic anisotropy, continued from the converged state (10 atoms, 75 k-points, 600-point k-mesh for the non-self-consistent bands, spin-polarised): 93 s on 4 vCPUs (Intel Xeon).", "Together these used 7.9 vCPU-minutes."]}}